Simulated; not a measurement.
{"guest": "Sb", "face": "MnP-type RhSi(011)", "about": "Sb in place of Rh, from the face inwards. That bears on whether it gathers at the face of a growing film of RhSi, or is buried in it. The face was cut from the crystal with a = 5.57, b = 3.11, c = 6.39 Å, with Si outermost.", "method": "Plane-wave PAW DFT in VASP 6.6.1, with its usual datasets at 450 eV. rev-vdW-DF2 made the structures, from the proposals of the learned potential PET-MAD. RPBE, BEEF-vdW and r²SCAN+rVV10 are single points on those, with all lengths scaled to each one's own lattice. The face is an ideal one, in a small cell with no other defect, and energies are electronic unless they say otherwise. The slab is Rh32Si32, 9.8 Å thick with its lowest 20 atoms held, in a cell of 0.79 nm² by 23.6 Å. Its k-mesh is 3×3 for structures and 4×4 shifted for energies, which are extrapolated from a Gaussian smearing of 0.2 eV, and have a dipole correction. The slab's runs have no spin, and each state was tested for a magnet from one start in rev-vdW-DF2. Against rev-vdW-DF2's, lengths are +0.8% in RPBE, +0.5% in BEEF-vdW, -0.5% in r²SCAN+rVV10. The guest is counted from SbH3 less 3/2 H2, in the gas, and the atom that it replaces from solid Rh, which needn't be in equilibrium with this compound.", "search": "One Rh atom was replaced in each of 3 of its planes. At each site, PET-MAD relaxed 32 starts up to 1.5 Å off the site, and DFT the lowest one or two that stayed within 2.4 Å of it and left the other atoms on theirs. Any structure in which whole planes of the film had slid was set aside, even if lower, since these values are for the unfaulted film. The guest may be lower between the atoms, on top of the face, or where a neighbour has filled the site, none of which is sought here, and nor is any barrier.", "known_errors": ["Our check against measurements, mostly quoted ones, had only lone atoms in pure metals, with no halogen and only two on a lattice site. It added the interstitials' zero-point energies. For the deepest H's energy against the enthalpy of solution in the bulk, in 14 cases (H), rev-vdW-DF2 was off by a mean 0.11 eV (24% of their mean size), and by 21% in the changes between them, which met our mark. The first figure is 42% in RPBE, 52% in BEEF-vdW and 23% in r²SCAN+rVV10. For the face's state against the deepest, beside the enthalpy of segregation, in 15 cases (C, S, Si and H), rev-vdW-DF2 was off by a mean 0.29 eV (23% of their mean size), and by 56% in the changes between them, which missed our mark. The first figure is 25% in RPBE, 25% in BEEF-vdW and 30% in r²SCAN+rVV10. Those on a lattice site were off by 0.70 eV (50%) and 0.75 eV (79%), against measurements that we had marked beforehand as weak.", "In random samples, the differences between a case's states and tops moved by a mean 0.01 eV (1% of their mean size) and at most 0.10 eV, in 174 cases, with two more k-points each way in rev-vdW-DF2. Lone atoms' formation energies then moved by a mean 0.01 eV (1% of their mean size) and at most 0.14 eV, in 171 cases. The Bader charges' grid wasn't tested.", "Our DFT code, a second code with its own datasets, differed on the energies between states and tops by a mean 0.02 eV (1% of their mean size) and at most 0.14 eV, in 122 cases, and in r²SCAN+rVV10 by a mean 0.02 eV (1% of their mean size) and at most 0.15 eV, in 122 cases. It didn't repeat the formation energies.", "On lattice sites, a larger slab moved those differences in rev-vdW-DF2 by a mean 0.11 eV (13% of their mean size) and at most 0.53 eV, in 18 cases, and the formation energies by a mean 0.09 eV (5% of their mean size) and at most 0.59 eV, in 20 cases.", "Between the atoms, a larger slab moved those differences in rev-vdW-DF2 by a mean 0.08 eV (4% of their mean size) and at most 0.37 eV, in 9 cases, and the formation energies by a mean 0.05 eV (4% of their mean size) and at most 0.20 eV, in 9 cases.", "With three times the starts, on the same potential, 1 of 119 states and 1 of 15 tops were new or over 0.05 eV lower."], "sites": [{"site_under_the_outermost_atoms_Å": 0.5, "the_guest_lies": "beside or over the vacancy, rather than in it", "formation_energy_eV": {"rev-vdW-DF2": -0.2, "RPBE": 0.47, "BEEF-vdW": 0.16, "r²SCAN+rVV10": 0.09, "range": "0.67 eV, 291% of their mean size", "signs": "differ"}, "energy_over_that_at_3.3_Å_eV": {"rev-vdW-DF2": -2.12, "RPBE": -1.97, "BEEF-vdW": -2.05, "r²SCAN+rVV10": -2.17, "range": "0.20 eV, 10% of their mean size", "signs": "agree"}, "in_rev-vdW-DF2": {"move_off_the_site_Å": 1.56, "height_over_the_clean_face's_outermost_atoms_Å": 0.87, "nearest_neighbours_Å": {"Rh": [2.67, 3.13], "Si": [2.77, 2.87, 2.94, 3.23]}, "bader_charge_e": 0.21, "largest_move_of_a_film_atom_Å": 0.41, "it_and_its_neighbours_Å": "Sb 0.00 0.00 0.87; Rh 1.81 1.25 -0.63; Si 0.48 -2.56 -0.06; Si -0.51 1.66 -1.42; Si -2.53 -1.19 -0.02; Rh -2.60 1.10 -0.47; Si 2.09 -0.97 -1.39"}}, {"site_under_the_outermost_atoms_Å": 0.8, "the_guest_lies": "beside or over the vacancy, rather than in it", "formation_energy_eV": {"rev-vdW-DF2": 0.01, "RPBE": 0.66, "BEEF-vdW": 0.33, "r²SCAN+rVV10": 0.26, "range": "0.65 eV, 206% of their mean size", "signs": "too near zero to tell"}, "energy_over_that_at_3.3_Å_eV": {"rev-vdW-DF2": -1.92, "RPBE": -1.79, "BEEF-vdW": -1.88, "r²SCAN+rVV10": -2.0, "range": "0.21 eV, 11% of their mean size", "signs": "agree"}, "in_rev-vdW-DF2": {"move_off_the_site_Å": 1.78, "height_over_the_clean_face's_outermost_atoms_Å": 0.97, "nearest_neighbours_Å": {"Si": [2.64, 2.8, 3.2], "Rh": [2.79, 3.12]}, "bader_charge_e": 0.24, "largest_move_of_a_film_atom_Å": 0.51, "it_and_its_neighbours_Å": "Sb 0.00 0.00 0.97; Si -2.55 0.31 0.38; Rh 1.12 2.10 -0.47; Si 0.12 -2.62 -0.01; Rh -2.04 -1.89 -0.45; Si -1.05 1.81 -1.45"}}, {"site_under_the_outermost_atoms_Å": 3.3, "the_guest_lies": "in the site", "formation_energy_eV": {"rev-vdW-DF2": 1.93, "RPBE": 2.44, "BEEF-vdW": 2.21, "r²SCAN+rVV10": 2.26, "range": "0.51 eV, 23% of their mean size", "signs": "agree"}, "in_rev-vdW-DF2": {"move_off_the_site_Å": 0.23, "height_over_the_clean_face's_outermost_atoms_Å": -3.13, "nearest_neighbours_Å": {"Si": [2.69, 2.69, 2.7, 2.81, 2.81, 2.9], "Rh": [2.74, 2.74, 2.77, 2.88, 3.25]}, "bader_charge_e": 0.28, "largest_move_of_a_film_atom_Å": 0.6, "it_and_its_neighbours_Å": "Sb 0.00 0.00 -3.13; Si 1.21 0.55 -5.47; Si -2.36 -0.57 -4.28; Si 0.16 2.54 -2.21; Rh -0.85 0.85 -0.67; Rh -1.07 -2.52 -3.31; Rh -2.14 1.75 -3.29; Si 2.59 -0.61 -2.22; Si -0.87 -1.56 -0.95; Rh 2.29 1.75 -3.26; Si 1.24 -2.35 -4.28; Rh -1.14 0.91 -6.03"}}], "doubts": ["Some of these results are doubtful; see the notes after them."], "notes_on_the_results": {"doubts": ["The state at 0.5 Å isn't the lowest that was found. A structure with the guest over 2.4 Å from the site lies 0.21 eV lower, in rev-vdW-DF2 on the structures' mesh, and such structures weren't sought for themselves.", "The state at 3.3 Å has a whole plane of the film shifted sideways by 0.4 Å, so its energy may depend on the slab's size.", "The state at 3.3 Å isn't the lowest that was found. A structure with one of the film's atoms moved by over 1.5 Å lies 0.32 eV lower, in rev-vdW-DF2 on the structures' mesh, and such structures weren't sought for themselves."]}, "run_times": ["rev-vdW-DF2 single points on a crystal at several volumes in VASP, 2 runs (1 to 8 atoms): 361 to 872 s each on 16 vCPUs (AMD EPYC).", "RPBE single points on a crystal at several volumes in VASP, 2 runs (1 to 8 atoms): 28 to 295 s each on 16 vCPUs (AMD EPYC, Intel Xeon).", "BEEF-vdW single points on a crystal at several volumes in VASP, 2 runs (1 to 8 atoms): 242 to 846 s each on 16 vCPUs (AMD EPYC, Intel Xeon).", "r²SCAN+rVV10 single points on a crystal at several volumes in VASP, 2 runs (1 to 8 atoms): 82 to 819 s each on 16 vCPUs (AMD EPYC).", "a search with the learned potential PET-MAD, 4 runs (64 atoms): 43 to 97 s each on 16 vCPUs (AMD EPYC, Intel Xeon).", "rev-vdW-DF2 relaxation of a slab in VASP, with the learned potential PET-MAD choosing the steps, 9 runs (64 atoms): 890 to 1,817 s each on 16 vCPUs (AMD EPYC, Intel Xeon).", "rev-vdW-DF2 single point on a slab in VASP, with Bader's charges by critic2, 5 runs (64 atoms): 544 to 854 s each on 16 vCPUs (AMD EPYC, Intel Xeon).", "RPBE, BEEF-vdW and r²SCAN+rVV10 single points on a slab in VASP, 4 runs (64 atoms): 2,106 to 3,494 s each on 16 vCPUs (AMD EPYC).", "rev-vdW-DF2 test for spin in VASP, 4 runs (64 atoms): 1,634 to 2,927 s each on 16 vCPUs (AMD EPYC, Intel Xeon).", "rev-vdW-DF2 relaxation of a molecule, and its single points in four functionals, in VASP, 2 runs (2 to 4 atoms): 132 to 213 s each on 16 vCPUs (AMD EPYC)."]}